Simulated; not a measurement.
{"formula": "Ca3Mg3InGa2", "space_group": "P-62m", "property": "relaxed structure and formation energy", "method": {"name": "r²SCAN", "program": "dft", "known_error": "On alloys and other crystals with few anions or none in our tests, it missed measured formation enthalpies by 0.05 eV per atom and volumes by 1.5% on average. Its competing phases and elements may have used any of our builds. Put on one zero, their energies agreed within 0.13 meV per atom in nine of ten, but about one magnetic run in fifty ended in another state."}, "notes": ["A learned potential took the relaxation's first steps, and DFT finished it. No distortion of lower symmetry was looked for, except any that an order of spins or orbitals brings, so the crystal may be unstable against one.", "The hull is built from a list of measured and predicted phases of these elements, in the same method. Most of those were relaxed by a learned potential and then loosely by DFT, which in a few left the potential's cell as it was.", "The states at the Fermi level are averaged over about 0.1 eV.", "Our list of phases has no other structure of this formula, so none was compared."], "structure": {"cell": {"a": 7.941, "c": 4.158}, "sites": [["Ca", "3f", 0.4138, 0, 0], ["Mg", "3g", 0.737, 0, 0.5], ["In", "1a", 0, 0, 0], ["Ga", "2d", "1/3", "2/3", 0.5]], "relaxed_in": "r²SCAN", "before_relaxation": {"source": "a calculated one from the Open Quantum Materials Database", "space_group": "P-62m", "cell": {"a": 7.702, "c": 4.486}, "sites": [["Ca", "3f", 0.4244, 0, 0], ["Mg", "3g", 0.7478, 0, 0.5], ["In", "1a", 0, 0, 0], ["Ga", "2d", "1/3", "2/3", 0.5]]}}, "values": {"formation_energy_eV_per_atom": -0.39, "energy_above_hull_meV_per_atom": 14, "cohesive_energy_eV_per_atom": 2.55, "band_gap_eV": 0.0, "states_at_fermi_level_per_eV_per_atom": 0.5, "unenhanced_sommerfeld_coefficient_mJ_per_K2_per_mol_of_atoms": 1.19, "density_g_per_cm3": 3.27, "volume_Å3_per_atom": 25.23, "magnetic_order": "none", "dimensions_of_bonding": 3, "is_polar": false, "nearest_neighbours_Å": {"Mg–In": 2.95, "Mg–Ga": 2.97, "Ca–Ga": 3.17}, "neighbours": {"Ca": "4 Ga at 3.17 Å, 1 In at 3.29 Å and 6 Mg (2 at 3.30 and 4 at 3.55 Å)", "Mg": "2 In at 2.95 Å, 2 Ga at 2.97 Å, 6 Ca (2 at 3.30 and 4 at 3.55 Å) and 2 Mg at 3.62 Å", "In": "6 Mg at 2.95 Å and 3 Ca at 3.29 Å", "Ga": "3 Mg at 2.97 Å and 6 Ca at 3.17 Å"}, "lowest_mixture_of_other_formulas": [{"formula": "CaMgGa", "space_group": "P-62m", "share_of_atoms": 0.5, "formation_energy_eV_per_atom": -0.395, "structure_is_from": "Alexandria"}, {"formula": "Ca3Mg3In2Ga", "space_group": "P-62m", "share_of_atoms": 0.5, "formation_energy_eV_per_atom": -0.412, "structure_is_from": "OQMD"}], "energy_above_that_mixture_meV_per_atom": 14}, "notes_on_the_results": {"notes": ["The formation energy is relative to fcc Ca, hcp Mg, tetragonal In and α-Ga.", "No lower state came from starting with parallel or opposed spins."]}, "run_times": {"relaxation_and_ground_state": ["The learned potential PET-MAD, first guess at the structure, which DFT may not use (9 atoms): 12 s on 4 vCPUs (AMD EPYC).", "r²SCAN single point, 9 runs: from 11 s (9 atoms, 200 k-points, light settings) to 38 s (18 atoms, 100 k-points, spin-polarised, light settings) on 4 vCPUs (AMD EPYC), summing to 3.4 min.", "r²SCAN single point (18 atoms, 144 k-points, spin-polarised, light settings): 26 s on 16 vCPUs (AMD EPYC).", "r²SCAN relaxation (9 atoms, 200 k-points, 7 steps): 30 s on 4 vCPUs (AMD EPYC).", "r²SCAN relaxation (9 atoms, 588 k-points, 8 steps): 22 s on 16 vCPUs (AMD EPYC).", "r²SCAN single point with band energies (9 atoms, 250 k-points, bands at 120 k-points): 13 s on 16 vCPUs (AMD EPYC).", "Together these used 32 vCPU-minutes."]}}